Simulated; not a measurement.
{"formula": "TbB4", "space_group": "P4/mbm", "property": "relaxed structure and ground state", "method": {"name": "vdW-DF3-opt2", "program": "VASP 6.6.1", "in_general": "The crystal is relaxed with density functional theory in VASP, a plane-wave PAW code, using vdW-DF3-opt2, a nonlocal van der Waals functional, with spin. DFT starts from a learned potential's guess (PET-MAD or PET-OMat) where that lies near the starting structure, and from the starting structure too where the guess goes far. A few collinear magnetic orders are tried wherever a moment survives, and the relaxation keeps the starting symmetry unless such an order lowers it. All this is at 0 K, for perfectly ordered crystals, without zero-point energy, spin–orbit coupling or a Hubbard U. VASP gives the energies, forces and stresses, and our own optimiser moves the atoms and the cell, with the stress corrected for the finite cutoff.", "caveats": ["Holding 4f in the core can leave false steps in formation energy against La and Lu, which keep it in the valence. We haven't measured them in vdW-DF3-opt2. A frozen 4f shell overstates the lanthanides' contraction. In our r²SCAN tests against measured cells, insulators' volumes were typically 2% too large with Pr or Nd and 1 to 2% too small with Dy to Tm, against 0.5% too large with Y, La or Lu.", "Our PAW files hold the 4f electrons of Tb in the core, as those of a trivalent ion, so its 4f moments and levels are left out unless a method treats that shell by name."]}, "notes": ["Tb is calculated as trivalent, with its 4f electrons held in the core, so their moment and levels are left out.", "Holding 4f in the core can leave false steps in formation energy against La and Lu, which keep it in the valence. We haven't measured them in vdW-DF3-opt2. A frozen 4f shell overstates the lanthanides' contraction. In our r²SCAN tests against measured cells, insulators' volumes were typically 2% too large with Pr or Nd and 1 to 2% too small with Dy to Tm, against 0.5% too large with Y, La or Lu."], "structure": {"cell": {"a": 7.087, "c": 4.011}, "sites": [["Tb", "4g", 0.1826, 0.6826, 0], ["B", "4e", 0, 0, 0.203], ["B", "4h", 0.4129, 0.9129, 0.5], ["B", "8j", 0.0388, 0.1763, 0.5]], "relaxed_in": "vdW-DF3-opt2", "starting_structure": "a measured one from the Crystallography Open Database", "before_relaxation": {"space_group": "P4/mbm", "cell": {"a": 7.12, "c": 4.031}, "sites": [["Tb", "4g", 0.183, 0.683, 0], ["B", "4e", 0, 0, 0.207], ["B", "4h", 0.418, 0.918, 0.5], ["B", "8j", 0.044, 0.176, 0.5]]}}, "values": {"volume_Å3_per_atom": 10.07, "density_g_per_cm3": 6.67, "formation_energy_eV_per_atom": -0.633, "band_gap_eV": 0.0, "magnetic_order_without_4f_moments": "none"}, "measured": ["Measured at an unlisted temperature: a = 7.120 Å and c = 4.031 Å (Elf et al., Solid State Communications, 1981; COD 1511519). The relaxed volume is 1.4% smaller. In the measured cell, the relaxed fractional coordinates put every atom within 0.06 Å of its measured place."], "notes_on_the_results": {"notes": ["Relaxed TbB₄: space group P4/mbm, 20 atoms in the primitive cell, 10.07 Å³ per atom, 6.67 g/cm³", "Neighbours: Tb has 18 B at 2.72 to 3.06 Å and 5 Tb (1 at 3.66 and 4 at 3.67 Å). B1 has 5 B (1 at 1.63 and 4 at 1.75 Å) and 4 Tb at 2.72 Å. B2 has 3 B (2 at 1.71 and 1 at 1.75 Å) and 6 Tb (4 at 2.85 and 2 at 3.06 Å). B3 has 5 B (1 at 1.71, 2 at 1.75 and 2 at 1.81 Å) and 4 Tb (2 at 2.74 and 2 at 2.81 Å).", "Formation energy: −0.633 eV per atom, from hcp Tb (space group P6_3/mmc) and α-rhombohedral B (space group R-3m).", "Magnetism: no moments survive from a start with parallel spins. Tb's 4f moment is left out, since its 4f electrons are held in the core.", "Band gap (vdW-DF3-opt2): none, so it is a metal. Its electrons could fill whole bands, but these overlap the next by at least 0.84 eV. The density of states at the Fermi level, averaged over about 0.1 eV, is 0.10 per eV per atom."]}, "run_times": {"this_calculation": ["VASP, vdW-DF3-opt2 single point, 2 runs (20 atoms): 34 s (24 k-points, spin-polarised, light settings) and 56 s (216 k-points) on 32 vCPUs (AMD EPYC).", "The learned potential PET-OMat, finite-difference Hessian to precondition DFT's relaxation, 2 runs (20 atoms): 13 to 14 s each on 4 vCPUs (AMD EPYC).", "VASP, vdW-DF3-opt2 relaxation, 2 runs (20 atoms, 3 steps): 94 s (90 k-points) and 1.7 min (216 k-points) on 32 vCPUs.", "VASP, vdW-DF3-opt2 single point with band energies (20 atoms, 216 k-points, bands at 69 k-points): 98 s on 32 vCPUs (AMD EPYC).", "Together these used 3.4 vCPU-hours."]}}